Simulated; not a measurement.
{"formula": "NaTl3MnCl6", "space_group": "R-3c", "property": "refractive index and optical absorption", "method": {"name": "r²SCAN+U+rVV10 by independent particles, moved to HSE06's gap, without excitons, local fields, phonons or spin–orbit coupling", "program": "dft", "known_error": "We have no test on magnets, and in our tests on 54 other crystals with direct gaps over 1.2 eV, it missed the refractive index measured below the gap by 3% on average."}, "notes": ["In a magnet one shift for all transitions is crude, and those within an ion's own shell, which colour many such crystals, are missing. If p, d or f levels of Tl form a band edge, spin–orbit coupling mixes them, which can brighten a weak or forbidden transition, though not one that parity forbids, and can shrink the spread between polarisations.", "Spin–orbit coupling, which is left out, narrows the band gap by an estimated 0.20 eV, and may move the onsets by as much.", "The onsets share the error of HSE06's gap. In our tests on 44 magnetic insulators of 3d metals, HSE06 missed the measured gap, mostly an edge of absorption, by 0.7 eV on average, and was usually too wide.", "Coordinates of k are in the reciprocal axes of the conventional cell.", "The remaining notes are on the crystal's structure and ground state.", "In our tests on five chlorides and bromides, the gap in r²SCAN with a U was up to 1.5 eV too narrow.", "With spin–orbit coupling a gap in r²SCAN+U+rVV10 is usually too narrow, so it needn't be nearer the real one than the gap without.", "r²SCAN+U+rVV10 can choose the wrong magnetic order, or give one to a crystal that really has none."], "caution": "The crystal's structure or ground state is in some doubt; see the notes after the results.", "values": {"refractive_index_at_long_wavelengths": 1.95, "electronic_permittivity": 3.81, "refractive_index_at_589_nm": 2.01, "refractive_index_at_589_nm_by_polarisation": {"across c": 2.02, "along c": 1.98}, "birefringence_at_long_wavelengths": 0.034, "birefringence_at_589_nm": 0.041, "abbe_number": 25, "onset_of_direct_absorption_at_1_per_μm_eV": 4.61, "onset_above_band_gap_eV": 0.1, "onset_of_direct_absorption_at_10_per_μm_eV": 5.02, "direct_absorption_at_589_nm_per_μm": 0, "efficiency_of_an_ideal_solar_cell_0.5_μm_thick_by_direct_absorption_percent": 0.0}, "structure": {"cell": {"a": 12.15, "c": 13.822}, "sites": [["Na", "6a", 0, 0, 0.25], ["Tl", "18e", 0.3778, 0, 0.25], ["Mn", "6b", 0, 0, 0], ["Cl", "36f", 0.0278, 0.1797, 0.389]], "relaxed_in": "r²SCAN+U+rVV10 (U = 1.7 eV on Mn)", "starting_structure": "a guess, made by putting other elements into another crystal's structure, and relaxing or resizing it with learned potentials"}, "ground_state": {"method": "r²SCAN+U+rVV10", "program": "dft", "energy_above_hull_meV_per_atom": 6, "magnetic_order": "antiferromagnetic", "kind_of_order_is_decided_in_this_method": false}, "notes_on_the_results": {"notes": ["Every transition is moved up by 0.69 eV, which makes the least direct gap 4.51 eV, as in HSE06. That is also its band gap.", "The transition across r²SCAN+U+rVV10's least direct gap, at the zone-boundary point k = (0, 1, 0.5), is weak: its Kane energy 2|p|²/m is 0.49 eV, as a mean over polarisations (0.73 across c and 0.00 along c). That is summed over the 2 transitions within about 0.03 eV of the lowest. The first transition at that point whose mean Kane energy is 1 eV or more lies 0.68 eV higher.", "Some polarisation reaches 1 per μm at 4.56 eV, and at 4.88 eV all of them do, a spread of 0.32 eV. By axis, it is first reached at 4.56 eV across c and 4.88 eV along c.", "Up to 12 eV, the mean ε₂, smoothed by 0.1 eV, has a peak of 7.7 at 6.9 eV.", "The remaining notes are on the crystal's structure and ground state.", "The magnetic order is undecided, since the lowest states are too close to rank with confidence.", "The gap depends on the order: in r²SCAN+U+rVV10 and on the same k-points, another state, with a net moment of 5.0 μB per formula unit, has a gap that is 0.09 eV narrower."]}, "run_times": {"this_property": ["HSE06 single point with band energies (22 atoms, 3×3×3 k-mesh, bands at 3 k-points, spin-polarised): 95 s on 32 vCPUs (Intel Xeon).", "r²SCAN+U+rVV10 single point with independent-particle optics (22 atoms, 80 k-points, 221 bands, k·p interpolation between the k-points, spin-polarised): 2.4 min on 16 vCPUs (Intel Xeon).", "r²SCAN+U+rVV10 single point with independent-particle optics (22 atoms, 80 k-points, 1 k-point for the optics, 62 empty bands, spin-polarised): 53 s on 16 vCPUs (Intel Xeon).", "Together these used 1.7 vCPU-hours."]}}